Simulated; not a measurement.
{"molecule": "Mo(C6H6)(CO)", "what": "How (benzene)(carbonyl)molybdenum ionises, takes up an electron and breaks into ions, in the gas", "formula": "C7H6MoO", "ligands": {"C6H6": "benzene", "CO": "carbonyl"}, "about": "Each species is calculated as one molecule in vacuum, in its lowest form found. Molecules are chosen to fill series, and some have never been made.", "series": ["The ions of Mo(CO)L (L neutral), in the gas", "The ions of Mo(C6H6)₂₋ₙ(CO)ₙ, in the gas", "The ions of Mo(C6H6)(CO)ₙ, in the gas", "Ions by the loss of L from Mo(CO)L (L neutral), in the gas", "Ions by the loss of C6H6 from Mo(C6H6)(CO)ₙ, in the gas", "Ions by the loss of CO from Mo(CO)L (L neutral), in the gas", "Ions by the loss of CO from Mo(C6H6)(CO)ₙ, in the gas"], "method": {"program": "PySCF 2.15.1, with density fitting. Our own code converges most of its orbitals, by direct minimisation, moves the atoms, and does some of its sums in a faster order.", "structures": "Relaxed in ωB97X-D3(BJ) and def2-TZVP (def2-SVP on C and H past 12 atoms), with core potentials beyond Kr, and with diffuse s and p functions for an anion. Differences of its forces gave the harmonic vibrations. Hirshfeld's charges and spins rest on spherical, spin-restricted Hartree–Fock atoms in their ground configurations, with fractional fillings.", "search": "A neutral's shapes, conformers and spins were searched with the learned potential OrbMol-v2, and then with DFT. Each ion was relaxed in its likely spins, first in def2-SVP, from the neutral's structure, from forms that the potential proposed and, with up to 8 atoms, from stretched and bent ones. It's the lowest form that any start reached, even if its bonds changed. Other isomers weren't searched for, and may lie lower.", "energies": "Differences of single points on those structures, with all electrons and scalar relativity (X2C), in x2c-TZVPPall with diffuse s, p and d functions (on H, x2c-TZVPall with a diffuse s). Each electronic state is the lowest found in ωB97X-D3(BJ), and the other methods start from it. Open shells are unrestricted, and so is a singlet where that was found to lower it. The main method is ωB97M-V, whose VV10 term is added after convergence, and B2GP-PLYP is a double hybrid. Each species has the spin that is lowest in ωB97M-V, unless all three other functionals put another lower. PBE0, and r²SCAN more so, tend to spread a hole or an extra electron too widely, which makes such ions too stable. An anion counts only if it holds its electron, in ωB97M-V and at its own structure, since the energy of one that doesn't depends on the basis.", "CCSD(T)": "On BHandHLYP's determinant of the same state, in x2c-QZVPPall with diffuse s to f functions (on H, x2c-TZVPPall with diffuse s and p). The empty orbitals are cut to the natural ones with fillings over about 10⁻⁴, and MP2 adds the rest. The valence is correlated, with the outer core of groups 1 to 12 and the filled d shell of groups 13 and 14. It isn't extrapolated to a complete basis.", "shared_terms": "Every method's value includes the same spin–orbit shift, from two-component X2C with Boettger's screening, in a split-valence basis, with 30% exact and 70% non-collinear Slater exchange, whose spin part is scaled where a transition metal's spin would otherwise change. In tests that scaling itself lowered a state by up to 0.14 eV (2% of an ionisation energy), and which states had it isn't recorded. The shift can also miss much of a degenerate level's lowering, which matters most in small radicals of heavy metals. Adiabatic values and thresholds are for 0 K, with the same unscaled zero-point energies. Vertical ones have none. An affinity is positive where the anion lies below the neutral.", "neutrals_whose_search_was_refined_in_PBE0-D3(BJ)_in_dft": ["C6H6", "Mo(C6H6)", "CO"]}, "checks_against_measurements": ["On 24 measured vertical ionisation energies of transition metals' compounds (d⁰ and d¹⁰ halides and oxides, metallocenes and two carbonyls), ωB97M-V is off by a mean of 0.22 eV (2.3%), which passes the limit of 5% that was set beforehand, as do its trends. It had no case like this one, so this counts as unchecked.", "On 23 measured adiabatic ionisation energies of transition metals' compounds (small oxides, carbonyls, Cp compounds and three monofluorides), ωB97M-V is off by a mean of 0.22 eV (2.9%), which passes the limit of 5% that was set beforehand, as do its trends. It had no case like this one, so this counts as unchecked.", "On 36 measured adiabatic electron affinities of transition metals' compounds (mostly oxides and carbonyls, with only two halides), ωB97M-V is off by a mean of 0.20 eV (9.8%), which passes the limit of 12% that was set beforehand, as do its trends. It had no case like this one, so this counts as unchecked.", "On 14 measured vertical detachment energies (two thirds of them of metal halides' closed-shell anions), ωB97M-V is off by a mean of 0.13 eV (2.7%), but that is too few to judge. It gave no value for 1 more. Its mean signed error is -2.0%, and its largest is 0.22 eV. Its differences between related molecules are 17% off, and 5 of the 5 that are clearly not zero have the right sign. The other methods' mean errors are PBE0-D3(BJ) 11.1% on 14, r²SCAN-D4 15.0% on 14, B2GP-PLYP-D3(BJ) 5.4% on 14, CCSD(T) 1.2% on 14.", "On 16 measured thresholds of dissociative ionisation (of halomethanes, three hydrides and three carbonyls), ωB97M-V is off by a mean of 0.25 eV (2.1%), which passes the limit of 3% that was set beforehand, as do its trends. It had no case like this one, so this counts as unchecked.", "Vertical affinities and the other thresholds have no check of their own."], "check_of_the_search": "120 of these molecules, of up to 25 atoms, were drawn at random and calculated again from other starts, with twice the search. Of 63 main-group ones, 59 kept their ionisation energies and adiabatic affinity within 0.05 eV (about 0.5% of an ionisation energy), and in 1 a value changed by over 0.2 eV or only one search found the ion. Of 57 with a transition metal, 54 kept their ionisation energies and adiabatic affinity within 0.05 eV (about 0.5% of an ionisation energy), and in none a value changed by over 0.2 eV or only one search found the ion.", "check_in_a_second_code": "Psi4 1.11 repeated ωB97M-V's single points for 56 small molecules drawn at random, from its own first guess and with no search for the electronic state. Of 99 adiabatic ionisation energies and affinities, 88 agree within 0.02 eV (about 0.2% of an ionisation energy, or 1% of an affinity), and 9 differ by over 0.1 eV. In 8 of those Psi4's total energies are the higher, as they would be if it stopped in a higher state. The median difference is 0.3 meV. ", "doubts": ["Some of these results are doubtful; see the notes after them."], "ionisation": {"vertical_ionisation_energy": {"eV": {"ωB97M-V": 6.48, "PBE0-D3(BJ)": 6.52, "r²SCAN-D4": 6.57, "B2GP-PLYP-D3(BJ)": 6.71, "CCSD(T)": 6.65}, "agreement": "They agree on its sign, and span 0.23 eV (4% of ωB97M-V's).", "of_which_eV": {"spin–orbit": 0.0}}, "adiabatic_ionisation_energy": {"eV": {"ωB97M-V": 6.29, "PBE0-D3(BJ)": 6.4, "r²SCAN-D4": 6.47, "B2GP-PLYP-D3(BJ)": 6.62, "CCSD(T)": 6.54}, "agreement": "They agree on its sign, and span 0.33 eV (5% of ωB97M-V's).", "of_which_eV": {"zero-point": 0.01, "spin–orbit": 0.0}}, "the_ion's_relaxation_from_the_neutral's_structure_in_ωB97M-V_eV": -0.2, "the_orbital_that_is_emptied_in_ωB97M-V": {"percent_on": {"Mo 4d": 80, "C 2p": 12}, "rms_radius_Å": 1.6, "without_that_electron_it_is_a": "doublet"}}, "attachment": {"vertical_electron_affinity": {"eV": {"ωB97M-V": 0.36, "PBE0-D3(BJ)": 0.52, "r²SCAN-D4": 0.63, "B2GP-PLYP-D3(BJ)": 0.58, "CCSD(T)": 0.53}, "agreement": "They agree on its sign, and span 0.27 eV (75% of ωB97M-V's).", "of_which_eV": {"spin–orbit": 0.0}}, "adiabatic_electron_affinity": {"eV": {"ωB97M-V": 0.59, "PBE0-D3(BJ)": 0.75, "r²SCAN-D4": 0.85, "B2GP-PLYP-D3(BJ)": 0.82, "CCSD(T)": 0.8}, "agreement": "They agree on its sign, and span 0.26 eV (44% of ωB97M-V's).", "of_which_eV": {"zero-point": 0.09, "spin–orbit": 0.0}}, "anion's_vertical_detachment_energy": {"eV": {"ωB97M-V": 0.85, "PBE0-D3(BJ)": 0.97, "r²SCAN-D4": 1.01, "B2GP-PLYP-D3(BJ)": 1.0, "CCSD(T)": 0.98}, "agreement": "They agree on its sign, and span 0.16 eV (19% of ωB97M-V's).", "of_which_eV": {"spin–orbit": 0.0}}, "the_ion's_relaxation_from_the_neutral's_structure_in_ωB97M-V_eV": -0.14, "the_extra_electron's_orbital_in_the_relaxed_anion_in_ωB97M-V": {"percent_on": {"Mo 4d": 43, "C 2p": 39, "O 2p": 12, "beyond the free atoms' filled and partly filled shells": 6}, "rms_radius_Å": 2.0, "without_that_electron_it_is_a": "singlet"}}, "breaking": {"a_threshold_is": "The least energy that an electron has to bring, for two parts at rest in their lowest forms. An ion can appear later than that, since no barrier or rate of breaking is calculated, and attachment happens only at the molecule's resonances, which aren't calculated either. A negative threshold means that the step gives out energy. To break a bond into neutrals or an ion pair, an electron usually has to excite the molecule first, which can take several eV more than the energy given. Only the breaks that are listed were calculated, and another, such as one within a ligand or the loss of H2 or HX, may need less.", "breaks": [{"parts": [{"species": "Mo(CO)", "name": "carbonylmolybdenum", "spins": {"Mo(CO)": "quintet", "Mo(CO)⁺": "sextet", "Mo(CO)⁻": "quartet"}, "in_ωB97M-V_eV": {"adiabatic ionisation energy": 6.13, "adiabatic electron affinity": 0.87}}, {"species": "C6H6", "name": "benzene", "spins": {"C6H6": "singlet", "C6H6⁺": "doublet"}, "in_ωB97M-V_eV": {"adiabatic ionisation energy": 9.08}, "notes": ["No form of C6H6⁻ was found that holds its electron and lies less than 1 eV above C6H6, in ωB97X-D3(BJ) and without zero-point energy."]}], "thresholds": [{"bond dissociation energy at 0 K": "Mo(C6H6)(CO) → Mo(CO) + C6H6", "eV": {"ωB97M-V": 2.7, "PBE0-D3(BJ)": 2.55, "r²SCAN-D4": 2.47, "B2GP-PLYP-D3(BJ)": 3.26, "CCSD(T)": 3.03}, "agreement": "They agree on its sign, and span 0.79 eV (29% of ωB97M-V's).", "of_which_eV": {"zero-point": -0.07, "spin–orbit": 0.0}}, {"dissociative ionisation": "e⁻ + Mo(C6H6)(CO) → Mo(CO)⁺ + C6H6 + 2 e⁻", "eV": {"ωB97M-V": 8.82, "PBE0-D3(BJ)": 9.01, "r²SCAN-D4": 9.11, "B2GP-PLYP-D3(BJ)": 9.48, "CCSD(T)": 9.31}, "agreement": "They agree on its sign, and span 0.66 eV (7% of ωB97M-V's).", "of_which_eV": {"zero-point": -0.07, "spin–orbit": 0.01}, "dissociation_energy_of_Mo(C6H6)(CO)⁺_into_these_in_ωB97M-V_eV": 2.54}, {"dissociative ionisation": "e⁻ + Mo(C6H6)(CO) → Mo(CO) + C6H6⁺ + 2 e⁻", "eV": {"ωB97M-V": 11.78, "PBE0-D3(BJ)": 11.61, "r²SCAN-D4": 11.49, "B2GP-PLYP-D3(BJ)": 12.4, "CCSD(T)": 12.26}, "agreement": "They agree on its sign, and span 0.91 eV (8% of ωB97M-V's).", "of_which_eV": {"zero-point": -0.13, "spin–orbit": 0.0}, "dissociation_energy_of_Mo(C6H6)(CO)⁺_into_these_in_ωB97M-V_eV": 5.49}, {"dissociative attachment": "e⁻ + Mo(C6H6)(CO) → Mo(CO)⁻ + C6H6", "eV": {"ωB97M-V": 1.82, "PBE0-D3(BJ)": 1.81, "r²SCAN-D4": 1.72, "B2GP-PLYP-D3(BJ)": 2.49, "CCSD(T)": 2.0}, "agreement": "They agree on its sign, and span 0.77 eV (42% of ωB97M-V's).", "of_which_eV": {"zero-point": -0.07, "spin–orbit": 0.0}, "dissociation_energy_of_Mo(C6H6)(CO)⁻_into_these_in_ωB97M-V_eV": 2.41}, {"ion pair": "e⁻ + Mo(C6H6)(CO) → Mo(CO)⁻ + C6H6⁺ + e⁻", "eV": {"ωB97M-V": 10.9, "PBE0-D3(BJ)": 10.86, "r²SCAN-D4": 10.73, "B2GP-PLYP-D3(BJ)": 11.63, "CCSD(T)": 11.23}, "agreement": "They agree on its sign, and span 0.90 eV (8% of ωB97M-V's).", "of_which_eV": {"zero-point": -0.14, "spin–orbit": 0.0}}]}, {"parts": [{"species": "Mo(C6H6)", "name": "(benzene)molybdenum", "spins": {"Mo(C6H6)": "singlet", "Mo(C6H6)⁺": "doublet", "Mo(C6H6)⁻": "doublet"}, "in_ωB97M-V_eV": {"adiabatic ionisation energy": 5.89, "adiabatic electron affinity": 0.35}}, {"species": "CO", "name": "carbon monoxide", "spins": {"CO": "singlet", "CO⁺": "doublet"}, "in_ωB97M-V_eV": {"adiabatic ionisation energy": 14.21}, "notes": ["No form of CO⁻ was found that holds its electron and lies less than 1 eV above CO, in ωB97X-D3(BJ) and without zero-point energy."]}], "thresholds": [{"bond dissociation energy at 0 K": "Mo(C6H6)(CO) → Mo(C6H6) + CO", "eV": {"ωB97M-V": 1.8, "PBE0-D3(BJ)": 2.18, "r²SCAN-D4": 2.42, "B2GP-PLYP-D3(BJ)": 2.15, "CCSD(T)": 2.03}, "agreement": "They agree on its sign, and span 0.62 eV (34% of ωB97M-V's).", "of_which_eV": {"zero-point": -0.1, "spin–orbit": 0.0}}, {"dissociative ionisation": "e⁻ + Mo(C6H6)(CO) → Mo(C6H6)⁺ + CO + 2 e⁻", "eV": {"ωB97M-V": 7.69, "PBE0-D3(BJ)": 7.99, "r²SCAN-D4": 8.24, "B2GP-PLYP-D3(BJ)": 8.1, "CCSD(T)": 7.96}, "agreement": "They agree on its sign, and span 0.55 eV (7% of ωB97M-V's).", "of_which_eV": {"zero-point": -0.07, "spin–orbit": 0.0}, "dissociation_energy_of_Mo(C6H6)(CO)⁺_into_these_in_ωB97M-V_eV": 1.4}, {"dissociative ionisation": "e⁻ + Mo(C6H6)(CO) → Mo(C6H6) + CO⁺ + 2 e⁻", "eV": {"ωB97M-V": 16.01, "PBE0-D3(BJ)": 16.16, "r²SCAN-D4": 16.26, "B2GP-PLYP-D3(BJ)": 16.17, "CCSD(T)": 16.02}, "agreement": "They agree on its sign, and span 0.25 eV (2% of ωB97M-V's).", "of_which_eV": {"zero-point": -0.1, "spin–orbit": 0.0}, "dissociation_energy_of_Mo(C6H6)(CO)⁺_into_these_in_ωB97M-V_eV": 9.72}, {"dissociative attachment": "e⁻ + Mo(C6H6)(CO) → Mo(C6H6)⁻ + CO", "eV": {"ωB97M-V": 1.45, "PBE0-D3(BJ)": 1.67, "r²SCAN-D4": 1.83, "B2GP-PLYP-D3(BJ)": 1.58, "CCSD(T)": 1.38}, "agreement": "They agree on its sign, and span 0.45 eV (31% of ωB97M-V's).", "of_which_eV": {"zero-point": -0.14, "spin–orbit": 0.0}, "dissociation_energy_of_Mo(C6H6)(CO)⁻_into_these_in_ωB97M-V_eV": 2.03}, {"ion pair": "e⁻ + Mo(C6H6)(CO) → Mo(C6H6)⁻ + CO⁺ + e⁻", "eV": {"ωB97M-V": 15.66, "PBE0-D3(BJ)": 15.64, "r²SCAN-D4": 15.67, "B2GP-PLYP-D3(BJ)": 15.61, "CCSD(T)": 15.38}, "agreement": "They agree on its sign, and span 0.29 eV (2% of ωB97M-V's).", "of_which_eV": {"zero-point": -0.13, "spin–orbit": 0.0}}]}], "notes": ["In ωB97M-V the lowest dissociative ionisation here is e⁻ + Mo(C6H6)(CO) → Mo(C6H6)⁺ + CO + 2 e⁻, at 7.69 eV. It's the lowest in the other methods too.", "In ωB97M-V the lowest dissociative attachment here is e⁻ + Mo(C6H6)(CO) → Mo(C6H6)⁻ + CO, at 1.45 eV. Another is lower in r²SCAN-D4."]}, "structures": [{"species": "Mo(C6H6)(CO)", "spin": "singlet", "spins_relaxed": ["singlet", "triplet", "quintet"], "starts_relaxed": {"by the learned potential": 78, "by DFT": 4}, "in_ωB97X-D3(BJ)": {"parts": [{"part": "Mo", "count": 1, "Hirshfeld_charge_e": 0.39}, {"part": "C6H6", "count": 1, "distances_Å": {"Mo–C": [2.171, 2.172, 2.189, 2.19, 2.262, 2.263]}, "Hirshfeld_charge_e": -0.21}, {"part": "CO", "count": 1, "distances_Å": {"Mo–C": 1.996}, "Hirshfeld_charge_e": -0.18}], "angles_degrees": {"C–Mo–C6H6": [124]}, "zero_point_energy_eV": 3.018, "atoms_Å": "Mo 0.000 0.000 0.000; C -2.144 0.569 -0.445; C -1.439 0.537 -1.662; C -0.174 1.213 -1.793; C 0.272 2.050 -0.722; C -0.443 2.083 0.510; C -1.613 1.279 0.690; H -3.049 -0.033 -0.328; H -1.803 -0.090 -2.480; H 0.384 1.173 -2.731; H 1.215 2.591 -0.820; H -0.045 2.649 1.354; H -2.150 1.291 1.640; C 1.711 0.209 1.005; O 2.674 0.511 1.567"}}, {"species": "Mo(C6H6)(CO)⁺", "spin": "doublet", "⟨S²⟩_in_ωB97M-V": 0.75, "spins_relaxed": ["doublet", "quartet", "sextet"], "electronic_energies_of_other_low_spins_over_this_one_eV": {"quartet": {"ωB97M-V": 0.5, "PBE0-D3(BJ)": 0.47, "r²SCAN-D4": 0.47, "B2GP-PLYP-D3(BJ)": 0.61}}, "starts_relaxed": {"by the learned potential": 60, "by DFT": 7}, "in_ωB97X-D3(BJ)": {"parts": [{"part": "Mo", "count": 1, "Hirshfeld_charge_e": 0.62, "Hirshfeld_spin": 0.85}, {"part": "C6H6", "count": 1, "distances_Å": {"Mo–C": [2.207, 2.208, 2.23, 2.231, 2.24, 2.304]}, "Hirshfeld_charge_e": 0.35, "Hirshfeld_spin": 0.15}, {"part": "CO", "count": 1, "distances_Å": {"Mo–C": 2.057}, "Hirshfeld_charge_e": 0.03, "Hirshfeld_spin": 0.0}], "angles_degrees": {"C–Mo–C6H6": [125]}, "zero_point_energy_eV": 3.026, "atoms_Å": "Mo 0.000 0.000 0.000; C -2.174 0.482 -0.137; C -1.682 0.585 -1.461; C -0.519 1.359 -1.691; C 0.087 2.113 -0.632; C -0.471 2.084 0.673; C -1.578 1.233 0.930; H -3.003 -0.197 0.081; H -2.146 0.021 -2.272; H -0.059 1.361 -2.684; H 0.993 2.693 -0.820; H -0.017 2.660 1.482; H -1.957 1.132 1.950; C 1.411 0.019 1.496; O 2.127 0.212 2.355"}}, {"species": "Mo(C6H6)(CO)⁻", "spin": "doublet", "⟨S²⟩_in_ωB97M-V": 0.76, "spins_relaxed": ["doublet", "quartet"], "electronic_energies_of_other_low_spins_over_this_one_eV": {"quartet": {"ωB97M-V": 0.15, "PBE0-D3(BJ)": 0.21, "r²SCAN-D4": 0.23, "B2GP-PLYP-D3(BJ)": 0.51}}, "starts_relaxed": {"by the learned potential": 44, "by DFT": 4}, "in_ωB97X-D3(BJ)": {"parts": [{"part": "Mo", "count": 1, "Hirshfeld_charge_e": 0.25, "Hirshfeld_spin": 0.52}, {"part": "C6H6", "count": 1, "distances_Å": {"Mo–C": [2.17, 2.17, 2.189, 2.19, 2.259, 2.26]}, "Hirshfeld_charge_e": -0.78, "Hirshfeld_spin": 0.06}, {"part": "CO", "count": 1, "distances_Å": {"Mo–C": 1.965}, "Hirshfeld_charge_e": -0.47, "Hirshfeld_spin": 0.42}], "angles_degrees": {"C–Mo–C6H6": [141]}, "zero_point_energy_eV": 2.923, "atoms_Å": "Mo 0.000 0.000 0.000; C -2.185 0.342 -0.467; C -1.463 0.287 -1.698; C -0.271 1.074 -1.888; C 0.119 1.993 -0.849; C -0.606 2.047 0.388; C -1.737 1.185 0.612; H -3.029 -0.337 -0.308; H -1.764 -0.431 -2.467; H 0.273 1.036 -2.835; H 1.028 2.589 -0.970; H -0.244 2.685 1.199; H -2.299 1.230 1.549; C 1.692 -0.150 0.988; O 2.707 -0.322 1.583"}}], "notes_on_the_results": {"doubts": ["ωB97M-V is 0.49 eV from CCSD(T) for e⁻ + Mo(C6H6)(CO) → Mo(CO)⁺ + C6H6 + 2 e⁻ (and over 0.35 eV for 1 more threshold), so the main value is unsure.", "CCSD(T) is unsure, since its triples move it by 1.10 eV for e⁻ + Mo(C6H6)(CO) → Mo(CO)⁺ + C6H6 + 2 e⁻ (and over 0.6 eV for 3 more thresholds).", "The double hybrid lies 0.72 eV outside the other functionals' range for e⁻ + Mo(C6H6)(CO) → Mo(CO)⁻ + C6H6⁺ + e⁻ (and over 0.6 eV for 2 more thresholds). Either side may be wrong, as where one determinant describes a species badly.", "The methods disagree on the spin of Mo(CO)⁻: the doublet is lower in B2GP-PLYP-D3(BJ), by up to 0.11 eV. The relaxed Mo(CO)⁻ is taken as the quartet in every method.", "In ωB97M-V, Mo(CO)⁻ is a mixture of spins (⟨S²⟩ is 4.20, against 3.75 for a pure quartet), and no energy is corrected for that.", "In B2GP-PLYP-D3(BJ), Mo(C6H6)(CO)⁻ at the neutral's structure slid away from the electronic state that it started in."]}, "run_times": ["search over shapes, conformers and spins, with the learned potential OrbMol-v2, 2 runs (3 to 15 atoms): 14 to 79 s each on 4 vCPUs (Intel Xeon).", "ωB97X-D3(BJ) relaxations of a neutral species, with its vibrations, and its single points in four functionals and with spin–orbit coupling, and its ions at that structure, its Hartree–Fock orbitals and its dipole in small fields, in PySCF, 2 runs (13 to 15 atoms): 610 to 1,783 s each on 8 vCPUs (AMD EPYC).", "CCSD(T) in a quadruple-zeta basis, in PySCF, 6 runs (15 atoms): 1,443 to 16,434 s each on 32 vCPUs (AMD EPYC, Intel Xeon).", "search over the ions' shapes, conformers and spins, with the learned potential OrbMol-v2, 4 runs (3 to 15 atoms): 23 to 138 s each on 4 vCPUs (AMD EPYC).", "ωB97X-D3(BJ) relaxations of a cation, with its vibrations, and its single points in four functionals and with spin–orbit coupling, in PySCF, 2 runs (13 to 15 atoms): 755 to 1,077 s each on 8 vCPUs (AMD EPYC).", "ωB97X-D3(BJ) relaxations of an anion, with its vibrations, and its single points in four functionals and with spin–orbit coupling, in PySCF, 2 runs (13 to 15 atoms): 1,237 to 2,084 s each on 8 vCPUs (AMD EPYC, Intel Xeon).", "ωB97X-D3(BJ) relaxations of a neutral species, with its vibrations, and its single points in four functionals and with spin–orbit coupling, and its ions at that structure, its Hartree–Fock orbitals and its dipole in small fields, in PySCF, 3 runs (2 to 12 atoms): 21 to 692 s each on 4 vCPUs (AMD EPYC).", "CCSD(T) in a quadruple-zeta basis, in PySCF, 6 runs (3 to 12 atoms): 122 to 633 s each on 8 vCPUs (AMD EPYC, Intel Xeon).", "ωB97X-D3(BJ) relaxations of a cation, with its vibrations, and its single points in four functionals and with spin–orbit coupling, in PySCF, 3 runs (2 to 12 atoms): 26 to 923 s each on 4 vCPUs (AMD EPYC).", "ωB97X-D3(BJ) relaxations of an anion, with its vibrations, and its single points in four functionals and with spin–orbit coupling, in PySCF (3 atoms): 564 s on 4 vCPUs (AMD EPYC).", "ωB97X-D3(BJ) relaxations of an anion, in PySCF, 2 runs (2 to 12 atoms): 14 to 112 s each on 4 vCPUs (AMD EPYC).", "CCSD(T) in a quadruple-zeta basis, in PySCF, 6 runs (13 atoms): 628 to 6,984 s each on 16 vCPUs (AMD EPYC, Intel Xeon).", "CCSD(T) in a quadruple-zeta basis, in PySCF, 2 runs (2 atoms): 7 to 11 s each on 4 vCPUs (AMD EPYC)."]}